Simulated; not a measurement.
{"formula": "Ga4NbO8", "space_group": "C2/m", "property": "surface energy and band edges", "of": {"face": "(1 0 -1)", "termination": "O, with Ga at 0.18 Å, O at 0.36 Å and Ga at 0.77 Å beneath it as cut"}, "method": {"name": "r²SCAN on a slab, with HSE06 for the band edges that are marked so", "program": "dft", "known_error": "Magnets with a gap are untested, and on ten faces of other crystals ionisation energies were on average 0.8 eV too low in r²SCAN and 0.4 eV off in HSE06, and up to 1.7 and 1.1 too low."}, "notes": ["The slab was started in the crystal's magnetic order, and no other was tried at the face.", "The band edges are the crystal's own, and leave out the face's states in the gap.", "The cut breaks 12.7 Ga–O (1.82 to 2.06 Å) bonds per nm², for the two new faces together.", "The slab's atoms weren't shaken in DFT, so any distortion that orders the orbitals at the face may have been missed. In our tests with a U on six faces whose ions have a choice of orbitals, shaking lowered two surface energies, by 12 and 23%.", "The slab is bare and stoichiometric. A learned potential (PET-OMat) chose its cut and starting positions, from which r²SCAN relaxed it, with its middle held. A reconstruction may have been missed.", "The remaining notes are on the crystal's structure and ground state.", "r²SCAN can choose the wrong magnetic order, or give one to a crystal that really has none."], "caution": "Some of these results are doubtful; see the notes after them.", "structure": {"cell": {"a": 12.413, "b": 3.01, "c": 9.788, "beta": 125.24}, "sites": [["Ga", "4i", 0.2364, 0, 0.6282], ["Ga", "4i", 0.4603, 0, 0.2903], ["Nb", "2a", 0, 0, 0], ["O", "4i", 0.1057, 0, 0.6777], ["O", "4i", 0.1705, 0, 0.2242], ["O", "4i", 0.3551, 0, 0.5445], ["O", "4i", 0.4372, 0, 0.0889]], "relaxed_in": "r²SCAN", "starting_structure": "a calculated one, made by putting other elements into a structure from the Materials Project or the Crystallography Open Database and relaxing it with the learned potential PET-OMat", "slab": {"atoms": 130, "thickness_A": 23.7, "surface_cell": {"a": 6.02, "b": 10.47, "gamma": 90.0}}}, "values": {"surface_energy_J_per_m2": 0.85, "ionisation_energy_eV": 4.3, "electron_affinity_eV": 3.97, "ionisation_energy_hse06_eV": 4.83, "electron_affinity_hse06_eV": 3.36, "gap_at_face_eV": 0.16, "filled_surface_states_above_valence_top_eV": 0.17, "tensile_surface_stress_averaged_over_directions_N_per_m": 0.1, "outer_atoms_move_out_from_slab_middle_A": {"O": -0.15}}, "ground_state": {"method": "r²SCAN", "program": "dft", "energy_above_hull_meV_per_atom": 32, "magnetic_order": "antiferromagnetic"}, "notes_on_the_results": {"notes": ["Relaxed in a learned potential, the crystal itself gains a little by distorting, which may have lowered this surface energy by up to 0.05 J/m².", "The remaining notes are on the crystal's structure and ground state.", "In r²SCAN, a gap as narrow as this crystal's is often half the real one, or less."]}, "run_times": {"this_property": ["The learned potential PET-OMat, first guess at the structure, which DFT may not use (26 atoms): 15 s on 4 vCPUs (AMD EPYC).", "The learned potential PET-OMat, screening and relaxations of candidate slabs, 5 runs: from 11 s (at most 96 atoms) to 8.6 min (at most 200 atoms, 7 faces) on 16 vCPUs (AMD EPYC), summing to 19 min.", "r²SCAN relaxation in a fixed cell, 4 runs (spin-polarised, cell with vacuum): from 85 s (52 atoms, 12 k-points, 5 steps) to 10 min (130 atoms, 24 k-points, 8 steps) on 16 vCPUs, summing to 18 min.", "r²SCAN single point, 2 runs (spin-polarised): 7 s (26 atoms, 756 k-points) and 11 s (78 atoms, 54 k-points, cell with vacuum) on one H100 GPU.", "r²SCAN single point (130 atoms, 54 k-points, spin-polarised, cell with vacuum): 8.3 min on 32 vCPUs (AMD EPYC).", "r²SCAN single point, 3 runs (spin-polarised): from 50 s (26 atoms, 120 k-points) to 99 s (78 atoms, 8 k-points, cell with vacuum) on 16 vCPUs, summing to 3.5 min.", "r²SCAN single point with band energies, 2 runs (spin-polarised, cell with vacuum): 16 min (130 atoms, 54 k-points, bands at 17 k-points) and 32 min (286 atoms, 6 k-points, bands at 10 k-points) on 16 vCPUs (Intel Xeon).", "r²SCAN single point with band energies (286 atoms, 18 k-points, bands at 10 k-points, spin-polarised, cell with vacuum): 25 min on 32 vCPUs (Intel Xeon).", "HSE06 single point with band energies (26 atoms, 24 k-points, bands at 2 k-points, spin-polarised): 2.1 min on 16 vCPUs (Intel Xeon).", "r²SCAN single point with band energies (26 atoms, 24 k-points, bands at 1 k-point, spin-polarised): 29 s on 4 vCPUs (Intel Xeon Platinum 8488C).", "r²SCAN single point with band energies (26 atoms, 75 k-points, bands at 1 k-point, spin-polarised): 17 s on 16 vCPUs (AMD EPYC).", "HSE06 single point (78 atoms, 8 k-points, spin-polarised, cell with vacuum): 3.7 h on 32 vCPUs (AMD EPYC).", "r²SCAN relaxation in a fixed cell, 7 runs (spin-polarised, cell with vacuum): from 3.6 min (78 atoms, 12 k-points, 6 steps) to 27 min (182 atoms, 6 k-points, 16 steps) on 16 vCPUs (Intel Xeon), summing to 1.8 h.", "r²SCAN relaxation in a fixed cell, 3 runs (286 atoms, spin-polarised, cell with vacuum): from 18 min (6 k-points, 9 steps) to 32 min (8 k-points, 10 steps) on 32 vCPUs (Intel Xeon), summing to 68 min.", "r²SCAN single point, 7 runs (spin-polarised): from 72 s (26 atoms, 138 k-points) to 20 min (286 atoms, 6 k-points, cell with vacuum) on 16 vCPUs (Intel Xeon), summing to 63 min.", "r²SCAN single point (26 atoms, 693 k-points, spin-polarised): 6 s on one H100 GPU.", "r²SCAN single point (286 atoms, 18 k-points, spin-polarised, cell with vacuum): 13 min on 32 vCPUs (AMD EPYC).", "HSE06 single point (52 atoms, 12 k-points, spin-polarised, cell with vacuum): 13 min on 16 vCPUs (Intel Xeon).", "Together these used 252 vCPU-hours and 24 s of an H100.", "These runs were for 4 cuts of its faces together."]}}